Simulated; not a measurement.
{"formula": "Ca2NpN3", "space_group": "C2/m", "property": "Bader charges", "method": {"name": "r²SCAN, with Bader's analysis of the density", "program": "our DFT code", "known_error": "In our tests on over 100 crystals, our DFT code's and VASP's mean charges of an element differed by 0.01 e in the median, and by about 0.3 e at most, in perchlorates, where our DFT code's match a calculation with all the electrons."}, "notes": ["A Bader charge is not an oxidation state: in a salt it's usually smaller, and in an alloy it also counts how the atoms share the space.", "Our own script averages the atoms' charges, and gives any maximum of the density on a bond between two like atoms of a non-metal or metalloid to those atoms.", "Electrons between the atoms, as in an electride, count as an atom's unless the density has a maximum there.", "The values leave out spin–orbit coupling.", "The remaining notes are on the crystal's structure and ground state.", "A partly filled 5f shell has several states in r²SCAN, and a calculation can end in one that is up to 0.1 eV per atom above the lowest, with another gap and another ranking of the magnetic orders. In our tests, r²SCAN's volumes for metals with moments on uranium, plutonium or americium ran from 6% too small to 15% too large.", "The ground state's moments on neptunium are the spins alone, without the orbital moments that spin–orbit coupling brings. The real moments on neptunium, and their order, may be quite different, and in many such metals they vanish.", "DFT can miss strong correlation in the 5f bands of neptunium, so the real states at the Fermi level may be quite different.", "r²SCAN can give a metal moments that are too large, or that the real one lacks, and can choose the wrong order."], "caution": "The crystal's structure or ground state is in some doubt; see the notes after the results.", "structure": {"cell": {"a": 6.027, "b": 10.442, "c": 5.998, "beta": 109.67}, "sites": [["Ca", "2a", 0, 0, 0], ["Ca", "2d", 0, 0.5, 0.5], ["Ca", "4g", 0, 0.3359, 0], ["Np", "4h", 0, 0.1669, 0.5], ["N", "4i", 0.213, 0, 0.7215], ["N", "8j", 0.2454, 0.1812, 0.284]], "relaxed_in": "r²SCAN", "starting_structure": "a guess, made by putting other elements into another crystal's structure, and relaxing or resizing it with learned potentials"}, "values": {"mean_charges_e": {"Ca": 1.45, "Np": 2.17, "N": -1.69}, "mean_basin_volumes_Å3": {"Ca": 12.3, "Np": 16.1, "N": 16.0}}, "ground_state": {"method": "r²SCAN", "program": "our DFT code", "energy_above_hull_meV_per_atom": 0, "magnetic_order": "ferromagnetic", "kind_of_order_is_decided_in_this_method": false}, "notes_on_the_results": {"notes": ["The remaining notes are on the crystal's structure and ground state.", "The magnetic order is undecided, since the lowest states are too close to rank with confidence.", "The ground state's bands, in r²SCAN, touch or overlap only slightly, and that functional can close a real gap.", "Spin–orbit coupling takes the ground state's density of states at the Fermi level from 0.11 to 0.14 per eV per atom."]}, "run_times": {"this_property": ["Our DFT code, r²SCAN single point with Bader charges (12 atoms, 640 k-points, spin-polarised): 1.8 min on 16 vCPUs (Intel Xeon)."]}}